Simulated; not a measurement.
{"formula": "Na3TaSe3S", "space_group": "R3m", "property": "refractive index and optical absorption", "method": {"name": "r²SCAN+rVV10 by independent particles, moved to HSE06's gap, without excitons, local fields, phonons or spin–orbit coupling", "program": "dft", "known_error": "In our tests on 54 crystals with direct gaps over 1.2 eV, it missed the refractive index measured below the gap by 3% on average, while Abbe numbers were about a quarter too high, and absorption near the edge was often only half the measured."}, "notes": ["The onsets share the error of HSE06's gap. In our tests on 150 semiconductors to which it gave 1 to 4 eV, HSE06 missed the measured gap by 0.3 eV on average, and was up to about 1 eV too narrow in ionic ones.", "The remaining notes are on the crystal's structure and ground state.", "The gap in r²SCAN+rVV10 is typically 20 to 30% too narrow, by our tests."], "values": {"refractive_index_at_long_wavelengths": 1.76, "electronic_permittivity": 3.11, "refractive_index_at_589_nm": 1.85, "refractive_index_at_589_nm_by_polarisation": {"across c": 1.86, "along c": 1.82}, "birefringence_at_long_wavelengths": 0.033, "birefringence_at_589_nm": 0.048, "abbe_number": 12, "onset_of_direct_absorption_at_1_per_μm_eV": 3.86, "onset_above_band_gap_eV": 0.16, "onset_of_direct_absorption_at_10_per_μm_eV": 3.87, "direct_absorption_at_589_nm_per_μm": 0, "efficiency_of_an_ideal_solar_cell_0.5_μm_thick_by_direct_absorption_percent": 0.1}, "structure": {"cell": {"a": 9.745, "c": 12.502}, "sites": [["Na", "9b", 0.1649, 0.8351, 0], ["Ta", "3a", 0, 0, 0.1671], ["Se", "9b", 0.1349, 0.8651, 0.23], ["S", "3a", 0, 0, 0.9855]], "relaxed_in": "r²SCAN+rVV10", "starting_structure": "a calculated one from the Open Quantum Materials Database"}, "ground_state": {"method": "r²SCAN+rVV10", "program": "dft", "energy_above_hull_meV_per_atom": 103, "magnetic_order": "none"}, "notes_on_the_results": {"notes": ["Every transition is moved up by 0.59 eV, which makes the least direct gap 3.86 eV, as in HSE06. The band gap in HSE06 is 3.70 eV, and without phonons nothing is absorbed between the two.", "The transition across r²SCAN+rVV10's least direct gap, at Γ, is weak: its Kane energy 2|p|²/m is 0.91 eV, as a mean over polarisations (1.4 across c and 0.00 along c). That is summed over the 2 transitions within about 0.03 eV of the lowest. The first transition at that point whose mean Kane energy is 1 eV or more lies 0.14 eV higher. But absorption is strong just above that gap, so the transition across the least direct gap doesn't describe the edge.", "The polarisations' onsets lie close together: their spread, from where one reaches 1 per μm to where all do, is 0.05 eV.", "Up to 11 eV, the mean ε₂, smoothed by 0.1 eV, has 7 peaks, of which the lowest in energy and the most prominent are 5.1 at 4.1 eV, 5.6 at 5.0 eV, 3.3 at 5.9 eV and 6.4 at 7.3 eV.", "Spin–orbit coupling, which is left out, narrows the band gap by 0.05 eV, but hardly changes the least direct one."]}, "run_times": {"this_property": ["HSE06 single point with band energies (8 atoms, 3×3×3 k-mesh, bands at 4 k-points): 24 s on 16 vCPUs (Intel Xeon).", "r²SCAN+rVV10 single point with independent-particle optics (8 atoms, 54 k-points, 109 bands, k·p interpolation between the k-points): 24 s on 4 vCPUs (AMD EPYC).", "r²SCAN+rVV10 single point with independent-particle optics (8 atoms, 54 k-points, 1 k-point for the optics, 28 empty bands): 19 s on 4 vCPUs (AMD EPYC).", "Together these used 9.3 vCPU-minutes."]}}